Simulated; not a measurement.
{"material": "amorphous Al₀.₉Si₀.₁N₁.₀₃ on 4H-SiC", "family": "amorphous insulators on GaN and silicon carbide", "design": {"channel": "4H-SiC", "host": "Al", "guest": "Si", "share": 0.1, "nitrogen": 1}, "what": "one cell of amorphous Al₀.₉Si₀.₁N₁.₀₃", "formula": "Al59N67Si6", "method": "Quenched from the melt with the learned potential PET-MAD, which also gave the vibrations, and relaxed with its cell in r²SCAN (our DFT code). The gap with vibrations is from one snapshot, so its difference from the gap at rest is noisy. A gap is at Γ. It passes over one filled level for every 20 anions, and up to as many empty ones that are spread over fewer than ten atoms. Our DFT code is version 0.2.0, and VASP is version 6.6.1, in our patched build r10. PET-MAD gives forces in two ways, as the gradient of its energy and by a quicker direct prediction, which needn't agree with it. This cell was quenched with the gradient, and the glasses in the method's own check against measurements with the direct forces. The optical permittivity is from r²SCAN in VASP.", "check_against_measurements": {"summary": "Barriers for holes were compared with 18 photoemission values from three groups, mostly of simple oxides on GaN. A change of insulator within one group's values was 0.63 eV off, against 1.03 eV for predicting no change, but among the metal oxides alone it was hardly better than predicting no change. Barriers for electrons failed the same check (1.6 eV off, no better than no change), and oxynitrides, the interface's own dipole and the other properties are unchecked.", "properties": {"barrier for holes": {"bar": "missed, with an error in a change of 0.63 eV, where 0.5 was allowed and predicting no change gives 1.03", "least_change_taken_as_resolved": "0.65 eV"}}, "failed": {"barrier for electrons": "an error in a change of 1.63 eV, against a bar of 0.50 and 1.60 for predicting no change"}}, "known_limit": "Against 12 measured cases on GaN and SiC, ten of this method's conduction edges were within about 0.8 eV, as often high as low. MgO's was about 3 eV too low, and that of an oxide of Al and Ti 1.5 eV too high. So a change in the barrier for electrons between insulators was no better than predicting none.", "caveats": ["By our own rule, a cell is partly crystallised if its cations' strongest Bragg peak is over half a perfect crystal's. Glassy ones have 0.15 to 0.4 of it, and some lie between.", "The hybrid's gaps of these glasses can miss those of real films by about 2 eV either way. Silica's is 9.9 eV against a measured 8.9 (Afanas'ev and Stesmans, 2000), and MgO's barriers on GaN are 2.3 eV for holes and 0.1 for electrons, against a measured 1.2 and 2.8 (Supardan and colleagues, 2019)."], "quench_ps": 13.8, "partly_crystallised": false, "density_g_cm3": 3.095, "optical_permittivity_zz": 4.441, "gap_ev": {"r2scan": 3.003, "hse06": 3.779, "dielectric_dependent_pbe0": 4.313, "dielectric_dependent_pbe0_with_vibrations": 4.282}, "cations": {"Al": {"anions_around": 4.068, "median_bond_angstrom": 1.901}, "Si": {"anions_around": 4.0, "median_bond_angstrom": 1.757}}, "largest_force_left_ev_angstrom": 0.023, "structure_from_learned_potential": {"lattice_angstrom": [[11.304, 0.0, 0.0], [0.0, 11.304, 0.0], [0.0, 0.0, 11.304]], "sites_fractional": [["Al", 0.2373, 0.3991, 0.0876], ["Al", 0.9805, 0.4282, 0.7938], ["N", 0.1753, 0.4004, 0.8156], ["N", 0.7623, 0.4671, 0.4472], ["N", 0.6575, 0.607, 0.7929], ["N", 0.6263, 0.2097, 0.4572], ["Al", 0.1109, 0.996, 0.8994], ["Al", 0.2368, 0.8855, 0.0644], ["Al", 0.0181, 0.1486, 0.3831], ["N", 0.6117, 0.9838, 0.9681], ["N", 0.9854, 0.7584, 0.834], ["Al", 0.0672, 0.3856, 0.5292], ["N", 0.7496, 0.9756, 0.435], ["Al", 0.2972, 0.5089, 0.8595], ["N", 0.5882, 0.7313, 0.4084], ["N", 0.2146, 0.1183, 0.8667], ["Al", 0.3321, 0.3935, 0.4413], ["Si", 0.2792, 0.3679, 0.7022], ["Al", 0.6953, 0.9819, 0.132], ["N", 0.0921, 0.9773, 0.0679], ["N", 0.9481, 0.8915, 0.6092], ["N", 0.9789, 0.2601, 0.8076], ["N", 0.4817, 0.4512, 0.402], ["Al", 0.4362, 0.475, 0.2423], ["N", 0.5948, 0.3564, 0.63], ["N", 0.145, 0.6431, 0.2703], ["N", 0.9617, 0.2235, 0.0639], ["Al", 0.5, 0.7714, 0.5698], ["Al", 0.5652, 0.7314, 0.2423], ["N", 0.7416, 0.7414, 0.9913], ["Si", 0.8206, 0.2638, 0.7779], ["Al", 0.7475, 0.4906, 0.8696], ["Al", 0.2298, 0.1799, 0.5599], ["N", 0.8154, 0.874, 0.2042], ["N", 0.4714, 0.9972, 0.4885], ["Al", 0.8733, 0.8877, 0.3568], ["Al", 0.6169, 0.3843, 0.4659], ["Al", 0.9411, 0.7332, 0.5627], ["Al", 0.6852, 0.4806, 0.1463], ["Al", 0.3213, 0.9436, 0.526], ["N", 0.4915, 0.2259, 0.9796], ["N", 0.2055, 0.0268, 0.6063], ["Al", 0.5499, 0.2155, 0.1564], ["Al", 0.0371, 0.6355, 0.3887], ["N", 0.9485, 0.7215, 0.0924], ["Al", 0.0912, 0.6448, 0.1177], ["Al", 0.7408, 0.8982, 0.9194], ["Al", 0.4742, 0.2752, 0.7158], ["N", 0.4277, 0.6436, 0.197], ["Al", 0.8962, 0.6748, 0.9408], ["N", 0.0641, 0.2164, 0.5381], ["Al", 0.7508, 0.6449, 0.4215], ["Si", 0.9343, 0.8846, 0.7649], ["N", 0.1503, 0.1329, 0.2757], ["Al", 0.833, 0.4975, 0.6063], ["N", 0.8018, 0.6575, 0.5936], ["N", 0.7065, 0.6372, 0.2167], ["N", 0.2822, 0.3964, 0.2633], ["N", 0.236, 0.6376, 0.7789], ["N", 0.4559, 0.7411, 0.9295], ["N", 0.3302, 0.2295, 0.4398], ["Al", 0.6977, 0.7299, 0.6934], ["N", 0.5207, 0.6204, 0.604], ["Al", 0.4196, 0.9755, 0.1918], ["Al", 0.8908, 0.1247, 0.9411], ["Al", 0.7423, 0.1309, 0.3652], ["Al", 0.3655, 0.6549, 0.0422], ["Al", 0.4708, 0.1457, 0.4136], ["N", 0.9803, 0.0282, 0.8038], ["N", 0.2287, 0.434, 0.5704], ["Al", 0.5483, 0.508, 0.7053], ["Al", 0.9807, 0.1521, 0.677], ["N", 0.8019, 0.4066, 0.7415], ["Si", 0.2439, 0.74, 0.5076], ["N", 0.1052, 0.6803, 0.5416], ["Si", 0.7981, 0.7336, 0.1411], ["N", 0.0076, 0.9818, 0.3796], ["Al", 0.293, 0.719, 0.2778], ["Al", 0.9452, 0.8994, 0.0936], ["N", 0.4341, 0.1367, 0.2462], ["N", 0.6207, 0.8652, 0.6184], ["N", 0.7826, 0.8744, 0.7643], ["Al", 0.7724, 0.941, 0.6022], ["Al", 0.6108, 0.1356, 0.8969], ["Al", 0.8709, 0.3941, 0.3416], ["Al", 0.2763, 0.0168, 0.7573], ["N", 0.3417, 0.8022, 0.611], ["N", 0.3651, 0.9898, 0.0349], ["N", 0.3311, 0.6565, 0.4229], ["Al", 0.1001, 0.1456, 0.1186], ["Al", 0.5273, 0.994, 0.6622], ["N", 0.2104, 0.8808, 0.8404], ["N", 0.8262, 0.401, 0.1777], ["Al", 0.9479, 0.4088, 0.064], ["N", 0.6965, 0.1391, 0.1956], ["Al", 0.604, 0.6579, 0.9362], ["N", 0.577, 0.1413, 0.7173], ["N", 0.6327, 0.497, 0.9887], ["Al", 0.161, 0.9593, 0.3032], ["Al", 0.1363, 0.2562, 0.8879], ["N", 0.4117, 0.4285, 0.7678], ["N", 0.2192, 0.2438, 0.0518], ["N", 0.0918, 0.4728, 0.1096], ["Al", 0.4782, 0.602, 0.4524], ["N", 0.8104, 0.1751, 0.6471], ["Al", 0.4693, 0.914, 0.9334], ["N", 0.902, 0.7265, 0.3974], ["Al", 0.1363, 0.4769, 0.2696], ["Al", 0.5992, 0.9051, 0.401], ["N", 0.2041, 0.8702, 0.4382], ["N", 0.3546, 0.4871, 0.0113], ["Al", 0.0822, 0.9418, 0.5255], ["Al", 0.1432, 0.738, 0.8712], ["Si", 0.6651, 0.2157, 0.6115], ["N", 0.7557, 0.2087, 0.8985], ["N", 0.908, 0.5064, 0.9294], ["N", 0.9993, 0.4841, 0.6421], ["N", 0.2077, 0.7189, 0.0286], ["N", 0.2837, 0.8783, 0.2236], ["N", 0.0219, 0.458, 0.3848], ["N", 0.5646, 0.9016, 0.2295], ["Al", 0.8346, 0.232, 0.1743], ["Al", 0.5021, 0.396, 0.0069], ["N", 0.5477, 0.3812, 0.1708], ["Al", 0.1454, 0.567, 0.6537], ["Al", 0.3416, 0.7875, 0.7773], ["N", 0.425, 0.9488, 0.7767], ["N", 0.8797, 0.2233, 0.3384], ["Al", 0.337, 0.1448, 0.9828], ["N", 0.8422, 0.9868, 0.0089], ["Al", 0.2897, 0.2192, 0.2784], ["N", 0.3245, 0.2286, 0.6827]]}, "structure_after_r2scan": {"lattice_angstrom": [[11.173, 0.042, -0.15], [0.042, 11.103, 0.121], [-0.15, 0.121, 11.676]], "sites_fractional": [["Al", 0.2344, 0.3999, 0.0885], ["Al", 0.9781, 0.432, 0.7942], ["N", 0.1792, 0.4008, 0.8089], ["N", 0.7649, 0.4696, 0.4522], ["N", 0.6516, 0.6108, 0.7926], ["N", 0.6274, 0.2088, 0.4599], ["Al", 0.1158, 0.9977, 0.896], ["Al", 0.2333, 0.8868, 0.0738], ["Al", 0.0167, 0.1502, 0.3847], ["N", 0.6093, 0.9826, 0.9672], ["N", 0.987, 0.7568, 0.8376], ["Al", 0.0677, 0.3869, 0.5307], ["N", 0.7488, 0.9712, 0.4337], ["Al", 0.303, 0.5063, 0.8572], ["N", 0.5918, 0.7288, 0.4037], ["N", 0.2214, 0.1209, 0.865], ["Al", 0.3321, 0.3993, 0.4439], ["Si", 0.2817, 0.3659, 0.7021], ["Al", 0.6957, 0.9842, 0.1283], ["N", 0.0917, 0.982, 0.0604], ["N", 0.9504, 0.8909, 0.6116], ["N", 0.9791, 0.2609, 0.8128], ["N", 0.4829, 0.4461, 0.3951], ["Al", 0.4353, 0.4713, 0.2416], ["N", 0.5952, 0.3532, 0.6276], ["N", 0.1376, 0.6465, 0.2691], ["N", 0.9531, 0.2274, 0.0706], ["Al", 0.508, 0.7582, 0.572], ["Al", 0.5651, 0.731, 0.2397], ["N", 0.7424, 0.7437, 0.9849], ["Si", 0.8194, 0.2668, 0.777], ["Al", 0.746, 0.4899, 0.8703], ["Al", 0.2305, 0.1796, 0.5596], ["N", 0.8176, 0.8753, 0.2003], ["N", 0.4735, 0.9941, 0.4886], ["Al", 0.8716, 0.8862, 0.3527], ["Al", 0.6179, 0.3867, 0.4708], ["Al", 0.9459, 0.7323, 0.5618], ["Al", 0.6824, 0.483, 0.1408], ["Al", 0.3258, 0.94, 0.5306], ["N", 0.49, 0.2242, 0.9863], ["N", 0.2097, 0.0233, 0.6066], ["Al", 0.5463, 0.2152, 0.1593], ["Al", 0.0369, 0.6343, 0.3893], ["N", 0.9465, 0.7238, 0.0898], ["Al", 0.0898, 0.6474, 0.1179], ["Al", 0.7421, 0.9026, 0.9163], ["Al", 0.4777, 0.2714, 0.7105], ["N", 0.4225, 0.6426, 0.1982], ["Al", 0.8972, 0.6761, 0.9422], ["N", 0.0626, 0.2155, 0.5406], ["Al", 0.7486, 0.6476, 0.4405], ["Si", 0.9381, 0.8855, 0.7646], ["N", 0.1458, 0.1356, 0.2746], ["Al", 0.8341, 0.4973, 0.6084], ["N", 0.8054, 0.6614, 0.6003], ["N", 0.6988, 0.6401, 0.1993], ["N", 0.2802, 0.3951, 0.2582], ["N", 0.2383, 0.6392, 0.78], ["N", 0.4537, 0.7387, 0.9333], ["N", 0.3273, 0.2315, 0.4417], ["Al", 0.7104, 0.7337, 0.7046], ["N", 0.5292, 0.6018, 0.5857], ["Al", 0.4169, 0.9767, 0.1942], ["Al", 0.8883, 0.1336, 0.9468], ["Al", 0.7396, 0.1307, 0.3657], ["Al", 0.3642, 0.6542, 0.0432], ["Al", 0.4702, 0.146, 0.4158], ["N", 0.984, 0.0286, 0.8016], ["N", 0.2316, 0.4348, 0.5727], ["Al", 0.5515, 0.5047, 0.7022], ["Al", 0.9811, 0.1528, 0.6812], ["N", 0.8014, 0.4141, 0.7432], ["Si", 0.2483, 0.7353, 0.505], ["N", 0.1082, 0.6786, 0.5401], ["Si", 0.7948, 0.7356, 0.1332], ["N", 0.0077, 0.9807, 0.3827], ["Al", 0.2899, 0.7163, 0.277], ["Al", 0.9457, 0.9023, 0.0903], ["N", 0.4308, 0.1384, 0.2514], ["N", 0.624, 0.8575, 0.6198], ["N", 0.7851, 0.879, 0.7653], ["Al", 0.7754, 0.9338, 0.5968], ["Al", 0.6082, 0.1371, 0.9007], ["Al", 0.8688, 0.3991, 0.343], ["Al", 0.2788, 0.0237, 0.755], ["N", 0.3494, 0.7908, 0.6088], ["N", 0.3642, 0.9858, 0.0388], ["N", 0.3274, 0.6491, 0.4187], ["Al", 0.097, 0.1482, 0.1179], ["Al", 0.5305, 0.9861, 0.6654], ["N", 0.21, 0.8823, 0.8321], ["N", 0.8266, 0.4067, 0.1812], ["Al", 0.9443, 0.4095, 0.0658], ["N", 0.6952, 0.1394, 0.1981], ["Al", 0.6026, 0.6584, 0.934], ["N", 0.5794, 0.1355, 0.715], ["N", 0.633, 0.4937, 0.9848], ["Al", 0.1613, 0.9609, 0.3107], ["Al", 0.1405, 0.2587, 0.885], ["N", 0.4168, 0.4248, 0.7672], ["N", 0.2119, 0.2456, 0.0447], ["N", 0.089, 0.4753, 0.1118], ["Al", 0.4807, 0.6004, 0.4403], ["N", 0.8127, 0.1823, 0.6497], ["Al", 0.4645, 0.9114, 0.9345], ["N", 0.8985, 0.7247, 0.403], ["Al", 0.1327, 0.4767, 0.2675], ["Al", 0.5955, 0.9038, 0.3965], ["N", 0.2083, 0.8712, 0.4413], ["N", 0.3512, 0.4863, 0.0085], ["Al", 0.0844, 0.9409, 0.5272], ["Al", 0.1473, 0.7389, 0.8733], ["Si", 0.6651, 0.2116, 0.611], ["N", 0.7513, 0.2151, 0.8931], ["N", 0.9075, 0.5057, 0.9294], ["N", 0.0008, 0.482, 0.6429], ["N", 0.2061, 0.7224, 0.0305], ["N", 0.2785, 0.8805, 0.2285], ["N", 0.0247, 0.4573, 0.3857], ["N", 0.5635, 0.9026, 0.2297], ["Al", 0.8322, 0.2356, 0.1809], ["Al", 0.5002, 0.3956, 0.0078], ["N", 0.5456, 0.3827, 0.167], ["Al", 0.1481, 0.5665, 0.6569], ["Al", 0.3383, 0.7891, 0.772], ["N", 0.426, 0.9438, 0.7759], ["N", 0.8758, 0.2259, 0.3408], ["Al", 0.3354, 0.1442, 0.9858], ["N", 0.8396, 0.992, 0.0079], ["Al", 0.2871, 0.2214, 0.2855], ["N", 0.3259, 0.224, 0.6812]]}, "run_times": ["r²SCAN and HSE06 on the channel's crystal in our DFT code (8 atoms): 8 s on 16 vCPUs (Intel Xeon).", "melt and quench of the insulator on the channel with PET-MAD, 10 runs (308 atoms): 594 to 1,898 s each on 16 vCPUs (AMD EPYC, Intel Xeon).", "r²SCAN relaxation of the stack in our DFT code, 10 runs (404 atoms): 124 to 900 s each on 16 vCPUs (AMD EPYC, Intel Xeon).", "melt, quench and vibrations of the glass with PET-MAD, on its energy's gradient, 6 runs (132 atoms): 6,051 to 6,151 s each on 4 vCPUs (AMD EPYC).", "r²SCAN relaxation of the glass in our DFT code, 6 runs (132 atoms): 72 to 266 s each on 16 vCPUs (AMD EPYC, Intel Xeon).", "levels of the glass in our DFT code, once with HSE06 and twice with dielectric-dependent PBE0, 6 runs (132 atoms): 98 to 280 s each on 16 vCPUs (AMD EPYC, Intel Xeon)."]}